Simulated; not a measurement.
{"formula": "Sr3B2N4", "space_group": "Immm", "property": "effective masses", "method": {"name": "r²SCAN without spin–orbit coupling or phonons, as the bare bands' conductivity masses, averaged over each edge's carriers at 300 K", "program": "The DFT code and BoltzTraP2 26.3.1", "known_error": "In our tests against HSE06 with spin–orbit coupling, r²SCAN's mean masses were 8% off for the electrons of 12 semiconductors and 13% off for the holes of nine, which were mostly too light."}, "notes": ["A carrier's mass is the harmonic mean over directions.", "The distance to the next band is the least at one k-point, among the states within 0.1 eV of the edge.", "Coordinates of k are in the reciprocal axes of the conventional cell.", "The remaining notes are on the crystal's structure and ground state.", "The gap in r²SCAN is typically 20 to 30% too narrow, by our tests."], "caution": "The crystal's structure or ground state is in some doubt; see the notes after the results.", "values": {"electron_mass_mₑ": 0.51, "electron_masses_by_direction_mₑ": {"along b": 0.41, "along a": 0.47, "along c": 0.78}, "electron_density_of_states_mass_mₑ": 0.51, "effective_density_of_conduction_states_at_300_K_per_cm3": 9.2e+18, "conduction_bottom_at": "Γ", "distance_to_the_next_conduction_band_eV": 1.74, "hole_mass_mₑ": 1.1, "hole_masses_by_direction_mₑ": {"along b": 0.6, "along c": 1.9, "along a": 2.2}, "hole_density_of_states_mass_mₑ": 2.0, "effective_density_of_valence_states_at_300_K_per_cm3": 7.3e+19, "valence_top_at": "near k = (0.22, 0, 1)", "distance_to_the_next_valence_band_eV": 0.73}, "structure": {"cell": {"a": 3.79, "b": 6.805, "c": 11.191}, "sites": [["Sr", "2a", 0, 0, 0], ["Sr", "4j", 0.5, 0, 0.2989], ["B", "4h", 0, 0.2206, 0.5], ["N", "8l", 0, 0.2477, 0.3815]], "relaxed_in": "r²SCAN", "starting_structure": "a calculated one from the Open Quantum Materials Database"}, "ground_state": {"method": "r²SCAN", "program": "dft", "energy_above_hull_meV_per_atom": 52, "magnetic_order": "none"}, "notes_on_the_results": {"notes": ["The remaining notes are on the crystal's structure and ground state.", "The crystal lies 52 meV per atom above another structure of this formula, one from OQMD in space group P2_12_12_1."]}, "run_times": {"this_property": ["r²SCAN single point with band energies (9 atoms, 72 k-points, bands at 77 k-points): 11 s on 4 vCPUs (AMD EPYC).", "r²SCAN single point with band energies, 4 runs (9 atoms, 72 k-points): from 6 s (bands at 250 k-points) to 8 s (bands at 320 k-points) on 16 vCPUs (AMD EPYC), summing to 28 s.", "BoltzTraP2, band interpolation and Boltzmann transport (9 atoms, 3 bands, 563 irreducible k-points): 10 s on 4 vCPUs (AMD EPYC).", "Together these used 8.9 vCPU-minutes."]}}